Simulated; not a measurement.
{"title": "Further dissociation, on bare Ir(111): first WCl₅ dissociates at its bond to Cl; and in this step the fragment gives Cl to the face", "sort": "further dissociation", "process": "Steps of this sort occur in chemical vapour and atomic layer deposition. These molecules and this surface are one of many combinations that were calculated for comparison, and need not be a working process.", "equation": "WCl₄* → WCl₃* + Cl*", "notation": "A star marks what is bound to the surface.", "surface": "bare Ir(111), carrying the product of WCl₅ → WCl₄* + Cl*. Its W atom is bonded to four Ir of the face's own", "molecules": ["WCl₅, tungsten pentachloride"], "series": [{"series": "on several surfaces: first WCl₅ dissociates at its bond to Cl; and in this step the fragment gives Cl to the face", "what_changes": "the surface", "here": "bare Ir(111)"}, {"series": "on bare Ir(111): first MCl₅ dissociates at its bond to Cl; and in this step the fragment gives Cl to the face", "what_changes": "the central atom M", "here": "W"}, {"series": "on bare Ir(111): WCl₅ loses one Cl after another, the first as it arrives from the gas", "what_changes": "the number of ligands already lost", "here": 1}], "method": {"slab": "The slab was cut from the bulk crystal, with 4 atomic layers. The lowest 2 are held at the bulk's places. The cell has r²SCAN+rVV10's own lattice constants. For this record DFT relaxed all but the 32 held atoms of the slab's 70 (Ir₆₄WCl₅), in a periodic cell of 10.84 by 10.84 Å at 120° (1.02 nm²) that is 22.5 Å high.", "dft": "Plane-wave PAW DFT in our DFT code, with a cutoff of 570 eV (around which the plane waves fade out), a 3×3 mesh of k-points shifted from Γ by 0.5 and 0.5 of a step, Gaussian smearing of 0.2 eV and a dipole correction. Structures were converged on r²SCAN+rVV10's own forces, to 0.03 eV/Å unless a doubt says otherwise, by our optimiser, in which a learned potential only chooses the next point. Each energy is then a single point with a search for lower electronic states, magnetic ones included. The values in rev-vdW-DF2 and RPBE are such single points on r²SCAN+rVV10's structures, and not those methods' own minima or saddles. RPBE has no dispersion term, so can put a state that dispersion binds, as it does a large adsorbed molecule, far too high.", "search": "Paths were searched with the potential PET-MAD (PET-MAD-S 1.6, learned from r²SCAN without spin), with D3(BJ) added. From 12 choices of reacting atoms it relaxed 211 poses with the bonds half made, tried to climb from 30 of them to saddles, and drove the bonds from 20 other starts, and found 39 paths, repeats included. The choices were of these sorts: towards an Ir atom bonded to one Cl, nine Ir and one W; towards an Ir atom bonded to nine Ir; towards an Ir atom bonded to nine Ir and one W; towards an Ir atom bonded to one Cl and nine Ir. A second learned potential made 154 further searches for saddles. The path that is given began as the second potential's proposal. 5 of the lowest paths were then tried in DFT. The record gives one that runs downhill from the gas if there is one, and otherwise the lowest, preferring those without side reactions. A lower path, or another reaction altogether, may exist.", "zero_point_terms": "They are harmonic, from the vibrations of 8 atoms at and around the reacting bonds, with all the others held. Each is for r²SCAN+rVV10's own states, and needn't suit a method whose value is between others.", "warnings": "The optimiser's points go through the program's interface for dynamics, which can warn of a trajectory's energy whenever the search jumps to an unrelated structure. A real change of electronic state at a given structure shows against its single point, and is then listed as a doubt."}, "known_errors": ["This sort of step hasn't been checked against measurements. Where 17 of our saddles' energies from the gas were set against experiments, mostly for small molecules on silicon and metals, r²SCAN+rVV10 was off by 0.38 eV on average (70% of their mean size), and too low in 16. On the same structures the error was 0.30 eV (55%) in rev-vdW-DF2, 0.28 eV (51%) in RPBE.", "In 97 random steps of this kind, searched with one potential, a second search with twice the tries found a path more than 0.1 eV lower, or one with no barrier, in 16, where barriers averaged 0.9 eV. Three slower ones hadn't ended, and neither search can find a mechanism that wasn't among its routes.", "On our structures, mostly of non-metals, VASP's single points repeated 133 of r²SCAN+rVV10's barriers to 0.008 eV on average (1% of their mean size), and 159 reaction energies to 0.012 eV (1%). A finer k-mesh moved such values by under 0.01 eV on average (under 1%), and by 0.17 eV at most.", "Energies are electronic ones, extrapolated to no smearing, with no zero-point, thermal or entropy terms and no spin–orbit coupling. They hold for this slab and coverage, and the slab's size wasn't varied for this case."], "reacting_bonds": {"site_and_mechanism": "towards an Ir atom bonded to nine Ir", "bonds_to_break": ["W65–Cl70"], "pairs_that_the_search_drew_together": ["Cl70–Ir64"]}, "outcome": "No saddle was found, and the barrier is unknown. The path that ran downhill began 0.15 eV above the surface before the step, and the way there wasn't calculated.", "values": [{"quantity": "barrier", "definition": "No saddle was found, in r²SCAN+rVV10. The other methods didn't test that.", "eV": null}, {"quantity": "reaction energy", "definition": "The energy of the path's end less that of the surface before the step. It's negative where the step releases energy. The product is the minimum in which this path ends, and may not be the lowest.", "eV": {"r²SCAN+rVV10": -0.1, "rev-vdW-DF2": -0.09, "RPBE": -0.06}, "agreement": "The slab's 2 methods with dispersion agree on the sign, and span 0.01 eV. RPBE, without dispersion, has the same sign as r²SCAN+rVV10.", "zero_point_term_to_add_eV": {"r²SCAN+rVV10": 0.0}}, {"quantity": "reaction energy to the lowest product found", "definition": "The same equation's energy, to the lowest product of a separate search over sites and conformers, which a learned potential proposed and DFT relaxed. No path to that product was calculated. This case's series take this value. Its route or site, before it relaxed: towards an Ir atom bonded to nine Ir and one W. In it W65 is bonded to Cl68, Ir56, Cl70, Cl66, Ir52, Ir51 and Ir53; Cl69 is bonded to Ir62, Ir58 and Ir57.", "eV": {"r²SCAN+rVV10": -0.18, "rev-vdW-DF2": -0.14, "RPBE": -0.05}, "agreement": "The slab's 2 methods with dispersion agree on the sign, and span 0.04 eV, or 22% of r²SCAN+rVV10's value. RPBE, without dispersion, has the same sign as r²SCAN+rVV10."}], "states": {"about": "All of these are r²SCAN+rVV10's, unless a key names another method. An atom's number is its place in the cell, and a bonded neighbour is any atom within about 1.3 times the sum of the covalent radii, which at a saddle can be a mere contact. Energies count from the surface before the step, with any arriving gas far away. Atoms' moments are Hirshfeld's. A d band's centre is taken from 10 eV below the Fermi level to 5 eV above. The dipole is the whole cell's, and is positive where its positive end is on top.", "in_order": [{"state": "the surface before the step", "is": "a minimum", "energy_eV": 0.0, "lengths_Å": {"W65–Cl70": 2.39, "Cl70–Ir64": 3.6}, "bonded_neighbours_Å": {"Ir64": "9 Ir at 2.66 to 2.77", "W65": "Cl68 2.28, Cl70 2.39, Cl66 2.40, Cl69 2.43, Ir63 2.34, Ir51 2.78, Ir52 3.11", "Cl70": "W65 2.39, Ir52 2.45"}, "bader_charges_e": {"Ir64": -0.05, "W65": 1.8, "Cl70": -0.46}, "moments_muB": {"cell": 0.71, "Ir64": 0.0, "W65": 0.64, "Cl70": 0.03}, "work_function_eV": 5.33, "d_band_centres_from_the_fermi_level_eV": {"Ir64": -2.46, "W65": -0.8}, "dipole_e_Å": 0.17}, {"state": "the path's start", "is": "a minimum", "energy_eV": 0.15, "lengths_Å": {"W65–Cl70": 2.69, "Cl70–Ir64": 2.4}, "other_bonds_since_the_reactants": "Ir52–Cl66 formed, and Ir51–Cl66 and Ir52–Cl70 parted"}, {"state": "the path's end", "is": "a minimum", "energy_eV": -0.1, "lengths_Å": {"W65–Cl70": 4.85, "Cl70–Ir64": 2.46}, "bonded_neighbours_Å": {"Ir64": "Cl70 2.46, 9 Ir at 2.66 to 2.77", "W65": "Cl68 2.35, Cl66 2.37, Cl69 2.40, Ir63 2.37, Ir51 2.39, Ir52 3.04, Ir62 3.17", "Cl70": "Ir61 2.45, Ir64 2.46"}, "bader_charges_e": {"Ir64": 0.08, "W65": 1.66, "Cl70": -0.38}, "work_function_eV": 5.66, "dipole_e_Å": -0.01, "other_bonds_since_the_reactants": "Ir52–Cl66 and Ir61–Cl70 formed, and Ir51–Cl66 and Ir52–Cl70 parted"}]}, "structures": {"about": "Positions in Å of the reacting groups and the atoms that hold them, with the vacuum along +z. The slab is periodic in its plane, so two bonded atoms may be printed a cell apart. The minima and saddles are r²SCAN+rVV10's.", "the path's start": "Ir51 2.74 1.58 12.73; Ir52 1.39 3.96 12.68; Ir61 -2.74 6.24 12.55; Ir62 1.35 -0.82 12.62; Ir63 -0.07 1.52 12.61; Ir64 -1.39 3.90 12.65; W65 1.18 2.00 14.63; Cl66 2.04 4.22 15.01; Cl68 1.08 1.84 16.95; Cl69 1.29 -0.42 14.98; Cl70 -1.04 3.48 14.99", "the path's end": "Ir51 2.81 1.55 12.75; Ir52 1.37 3.95 12.65; Ir61 -2.74 6.22 12.59; Ir62 1.35 -0.82 12.63; Ir63 -0.11 1.53 12.74; Ir64 -1.40 3.89 12.60; W65 1.33 1.64 14.62; Cl66 1.39 3.97 15.04; Cl68 1.14 1.59 16.97; Cl69 1.38 -0.73 15.02; Cl70 -2.12 5.05 14.64"}, "run_times": ["search for the lowest product with the learned potential PET-MAD and D3(BJ), 2 runs (70 atoms): 246 to 429 s each on 16 vCPUs (AMD EPYC).", "first guesses at the step's saddles with the learned potential PET-MAD and D3(BJ), 2 runs (70 atoms): 294 to 327 s each on 16 vCPUs (AMD EPYC).", "relaxations with a learned potential, and not DFT, 2 runs (70 atoms): 11 to 49 s each on one shared H100.", "checks of the proposed structures with the learned potential PET-MAD and D3(BJ), 3 runs (70 atoms): 16 to 93 s each on 8 vCPUs (AMD EPYC, Intel Xeon).", "r²SCAN+rVV10 relaxation in our DFT code, with the learned potential PET-MAD choosing the steps, 10 runs (64 to 70 atoms): 104 to 3,792 s each on 16 vCPUs (AMD EPYC, Intel Xeon).", "r²SCAN+rVV10 single point in our DFT code, with a search for lower electronic states, 12 runs (64 to 70 atoms): 474 to 1,760 s each on 16 vCPUs (AMD EPYC, AMD EPYC 9755, Intel Xeon, Intel Xeon 6975P-C).", "r²SCAN+rVV10 relaxation of a molecule in our DFT code, with the learned potential PET-MAD choosing the steps (6 atoms): 1,051 s on 8 vCPUs (Intel Xeon).", "r²SCAN+rVV10 single point of a molecule in our DFT code, with a search for lower electronic states (6 atoms): 165 s on 8 vCPUs (Intel Xeon).", "search for the step's paths with the learned potential PET-MAD and D3(BJ) (70 atoms): 1,112 s on 16 vCPUs (Intel Xeon).", "searches for saddles and their ends with a learned potential, and not DFT, 3 runs (70 atoms): 17 to 35 s each on one shared H100.", "turning groups about their bonds, with no energies: 2 s on 4 vCPUs (Intel Xeon).", "a run of our DFT code that needed more memory (70 atoms): 4,139 s on 16 vCPUs (Intel Xeon).", "r²SCAN+rVV10 search for saddles and their ends in our DFT code, with the learned potential PET-MAD choosing the steps (70 atoms): 26,150 s on 32 vCPUs (AMD EPYC).", "rev-vdW-DF2 single point in our DFT code, with a search for lower electronic states, 3 runs (70 atoms): 551 to 668 s each on 16 vCPUs (AMD EPYC 9755).", "RPBE single point in our DFT code, with a search for lower electronic states, 3 runs (70 atoms): 269 to 524 s each on 16 vCPUs (AMD EPYC, AMD EPYC 9755).", "r²SCAN+rVV10 force constants by finite differences in our DFT code, 2 runs (70 atoms): 2,044 to 3,622 s each on 16 vCPUs (AMD EPYC, Intel Xeon)."]}